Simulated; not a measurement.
{"formula": "Ba8Pd3Pt", "space_group": "R-3m", "property": "one free layer's structure and bands, and the energy to peel it off the crystal", "method": {"name": "r²SCAN+rVV10", "program": "dft", "known_error": "In our tests its exfoliation energies lay within the wide scatter of measurements for three crystals and 35% under the one measurement for a fourth, and of gapless layers only graphene has been compared, whose work function it put 0.3 eV too low."}, "notes": ["The layer's values leave out spin–orbit coupling.", "The layer was relaxed with about 14 Å of vacuum between its images, keeping its symmetry, and wasn't tested for distortions or unstable vibrations. Its cell is converged to about 0.3% by its stress, with any steps made between relaxations in fixed cells.", "The space group and the ground state are the bulk crystal's, as are the sizes of the errors in the later notes, though their warnings about the method hold for the layer too."], "caution": "Some of these results are doubtful; see the notes after them.", "structure": {"free_layer": {"layer_group_in_its_standard_setting": "p-3m1", "cell": {"a": 9.179, "b": 9.179, "gamma": 120.0}, "columns": ["element", "x", "y", "height_Å"], "atoms": [["Ba", 0.1642, 0.3285, -1.661], ["Ba", 0.1642, 0.8358, -1.661], ["Ba", 0.6715, 0.8358, -1.661], ["Ba", 0.6667, 0.3333, -1.642], ["Ba", 0.3333, 0.6667, 1.642], ["Ba", 0.3285, 0.1642, 1.661], ["Ba", 0.8358, 0.1642, 1.661], ["Ba", 0.8358, 0.6715, 1.661], ["Pd", 0.0, 0.5, 0.0], ["Pd", 0.5, 0.0, 0.0], ["Pd", 0.5, 0.5, 0.0], ["Pt", 0.0, 0.0, 0.0]], "relaxed_in": "r²SCAN+rVV10"}, "bulk_crystal": {"cell": {"a": 9.151, "c": 22.102}, "sites": [["Ba", "6c", 0, 0, 0.2434], ["Ba", "18h", 0.1649, 0.8351, 0.5768], ["Pd", "9d", 0.5, 0, 0.5], ["Pt", "3b", 0, 0, 0.5]], "relaxed_in": "r²SCAN+rVV10", "starting_structure": "a calculated one from the Alexandria database"}}, "values": {"exfoliation_energy_meV_per_Å2": 33.1, "exfoliation_energy_meV_per_atom": 200, "layer_band_gap_eV": 0.0, "layer_states_at_fermi_level_per_eV_per_atom": 1.18, "layer_work_function_eV": 2.37, "layer_magnetic_order": "none", "layer_thickness_between_outermost_nuclei_Å": 3.32, "layer_strain_when_freed_percent": 0.3, "layer_spacing_in_the_crystal_Å": 7.37, "shortest_contact_between_layers_Å": 4.76}, "ground_state": {"method": "r²SCAN+rVV10", "program": "dft", "energy_above_hull_meV_per_atom": 3, "magnetic_order": "none"}, "notes_on_the_results": {"notes": ["Those differ slightly, which adds to the error of any difference between the runs, and can by itself fail a check.", "The shortest contact between the crystal's layers is Ba–Ba, which may be partly a chemical bond, unlike those in the van der Waals crystals of our tests."]}, "run_times": {"this_property": ["r²SCAN+rVV10 single point, 8 runs (12 atoms, 324 k-points): 13 to 49 s each on 16 vCPUs (AMD EPYC), summing to 4.1 min.", "r²SCAN+rVV10 single point, 2 runs (12 atoms, 36 k-points, cell with vacuum): 56 to 65 s each on 4 vCPUs (AMD EPYC).", "r²SCAN+rVV10 single point, 2 runs (12 atoms, 36 k-points, spin-polarised, cell with vacuum): 74 to 79 s each on 16 vCPUs (AMD EPYC).", "r²SCAN+rVV10 relaxation in a fixed cell, 3 runs (12 atoms, 36 k-points, cell with vacuum): from 74 s (4 steps) to 3.7 min (spin-polarised, 5 steps) on 16 vCPUs (AMD EPYC), summing to 6.2 min.", "r²SCAN+rVV10 single point with band energies (12 atoms, 36 k-points, bands at 46 k-points, cell with vacuum): 42 s on 16 vCPUs (AMD EPYC).", "Together these used 3.7 vCPU-hours."]}}